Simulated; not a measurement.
{"formula": "Rb4ScPa3Te8", "space_group": "R-3m", "property": "electric field gradients and quadrupole couplings", "method": {"name": "r²SCAN+rVV10", "program": "dft", "known_error": "In our tests on 74 crystals, none a known magnet or with a U, 83 quadrupole couplings lay typically 10% from the measured ones, but small ones can be far off, and in four salts with nearly degenerate d orbitals Fe's Mössbauer splittings were mostly 1.6 to 3 times too large."}, "notes": ["The gradients are for atoms at rest. Vzz is the tensor's principal value of largest size. A coupling is the size of eQVzz/h, for the isotope's tabulated quadrupole moment Q (Stone, IAEA, INDC(NDS)-0833, 2021). A site's number counts its element's sites in the structure's order.", "Spin–orbit coupling is left out, which can move the gradients at and beside Pa and Te. In our tests it moved some heavy elements' by next to nothing, and Bi's in Bi₂Se₃ by over half.", "The gradients are those of the magnetic state, whose order, uneven filling of the orbitals or slight distortion can give a site a gradient or an asymmetry that the structure's symmetry forbids. Where it makes a site's atoms differ, the largest is given. An NQR line leaves out the hyperfine field of that order, which would split it.", "The remaining notes are on the crystal's structure and ground state.", "Few compounds of Pa have been made, so a missing competing phase is likelier than usual.", "A partly filled 5f shell has several states in r²SCAN, and a calculation can end in one that is up to 0.1 eV per atom above the lowest, with another gap and another ranking of the magnetic orders.", "The ground state's band edges weren't searched for again with spin–orbit coupling, so its gap with that may be too wide. The ground state's two gaps alone don't show whether spin–orbit coupling has inverted the bands.", "r²SCAN+rVV10 can choose the wrong magnetic order, or give one to a crystal that really has none."], "caution": "The crystal's structure or ground state is in some doubt; see the notes after the results.", "structure": {"cell": {"a": 8.828, "c": 25.803}, "sites": [["Rb", "3a", 0, 0, 0], ["Rb", "9e", 0.5, 0, 0], ["Sc", "3b", 0, 0, 0.5], ["Pa", "9d", 0.5, 0, 0.5], ["Te", "6c", 0, 0, 0.2376], ["Te", "18h", 0.1596, 0.8404, 0.5676]], "relaxed_in": "r²SCAN+rVV10", "starting_structure": "a calculated one from the Alexandria database"}, "values": {"sites": {"Rb1": {"Vzz_1e21_V_per_m2": -3.64, "asymmetry": 0.0, "isotope": "87Rb", "quadrupole_coupling_size_MHz": 11.7, "highest_NQR_line_MHz": 5.87}, "Rb2": {"Vzz_1e21_V_per_m2": -3.97, "asymmetry": 0.35, "isotope": "87Rb", "quadrupole_coupling_size_MHz": 12.8, "highest_NQR_line_MHz": 6.54}, "Sc": {"Vzz_1e21_V_per_m2": -0.53, "asymmetry": 0.0, "Vzz_axis": "along c", "isotope": "45Sc", "quadrupole_coupling_size_MHz": 2.83, "highest_NQR_line_MHz": 0.607}, "Pa": {"Vzz_1e21_V_per_m2": null}, "Te1": {"Vzz_1e21_V_per_m2": -1.2, "asymmetry": 0.0}, "Te2": {"Vzz_1e21_V_per_m2": 8.11, "asymmetry": 0.21}}}, "ground_state": {"method": "r²SCAN+rVV10", "program": "dft", "energy_above_hull_meV_per_atom": 11, "magnetic_order": "antiferromagnetic"}, "notes_on_the_results": {"notes": ["In 10²¹ V/m², Vzz comes out as −13.7 (asymmetry 0.25) at Pa. That isn't given as a value, since the f shell may be partly filled, and this calculation can't be relied on for which of its orbitals are filled.", "The remaining notes are on the crystal's structure and ground state.", "The ground state's moments on protactinium are the spins alone, without the orbital moments that spin–orbit coupling brings. The real moments on protactinium, and their order, may be quite different, or they may vanish.", "In r²SCAN+rVV10, a gap as narrow as this crystal's is often half the real one, or less."]}, "run_times": {"this_property": ["r²SCAN+rVV10 single point with electric field gradients (32 atoms, 256 k-points, spin-polarised): 8.3 min on 16 vCPUs (Intel Xeon)."]}}